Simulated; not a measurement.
{"material": "amorphous P₀.₈Dy₀.₂O₁.₆₇N₀.₄₂ on GaN", "family": "amorphous insulators on GaN and silicon carbide", "design": {"channel": "GaN", "host": "P", "guest": "Dy", "share": 0.2, "nitrogen": 0.2}, "what": "one periodic stack of amorphous P₀.₈Dy₀.₂O₁.₆₇N₀.₄₂ and GaN(0001), with two interfaces", "formula": "Dy8Ga120H18N138O74P32", "method": "Quenched from the melt with the learned potential PET-MAD, and partly relaxed in r²SCAN (our DFT code) with the channel's inner planes held. The barriers use this stack's line-up, HSE06 edges for the channel, and dielectric-dependent PBE0 edges for the vibrating glass. The channel is two mirrored halves, whose backs are capped with hydrogen and face each other across a gap.", "check_against_measurements": {"summary": "Barriers for holes were compared with 18 photoemission values from three groups, mostly of simple oxides on GaN. A change of insulator within one group's values was 0.63 eV off, against 1.03 eV for predicting no change, but among the metal oxides alone it was hardly better than predicting no change. Barriers for electrons failed the same check (1.6 eV off, no better than no change), and oxynitrides, the interface's own dipole and the other properties are unchecked.", "properties": {"barrier for holes": {"bar": "missed, with an error in a change of 0.63 eV, where 0.5 was allowed and predicting no change gives 1.03", "least_change_taken_as_resolved": "0.65 eV"}}, "failed": {"barrier for electrons": "an error in a change of 1.63 eV, against a bar of 0.50 and 1.60 for predicting no change"}}, "known_limit": "Against 12 measured cases on GaN and SiC, ten of this method's conduction edges were within about 0.8 eV, as often high as low. MgO's was about 3 eV too low, and that of an oxide of Al and Ti 1.5 eV too high. So a change in the barrier for electrons between insulators was no better than predicting none. Where our DFT code holds a lanthanide's 4f shell in the core, it uses pslibrary's PAW files with an added f projector. That projector was set by agreement with VASP, so a repeat in VASP isn't wholly independent.", "caveats": ["The learned potential treated Dy as Y. DFT has Dy with its 4f shell in the core, so the edges leave out any 4f levels.", "By our own rule, a cell is partly crystallised if its cations' strongest Bragg peak is over half a perfect crystal's. Glassy ones have 0.15 to 0.4 of it, and some lie between.", "The hybrid's gaps of these glasses can miss those of real films by about 2 eV either way. Silica's is 9.9 eV against a measured 8.9 (Afanas'ev and Stesmans, 2000), and MgO's barriers on GaN are 2.3 eV for holes and 0.1 for electrons, against a measured 1.2 and 2.8 (Supardan and colleagues, 2019)."], "quench_ps": 13.8, "partly_crystallised": false, "strongest_bragg_peak_of_the_cations": 0.187, "barriers_ev": {"electrons": 5.301, "holes": -0.394}, "r2scan_gap_at_one_k_point_ev": 0.034, "largest_force_left_ev_angstrom": 0.134, "structure_from_learned_potential": {"lattice_angstrom": [[9.567, 5.524, 0.0], [-9.567, 5.524, 0.0], [0.0, 0.0, 49.761]], "sites_fractional": [["Ga", 0.0004, 0.4999, 0.5636], ["Ga", 0.1709, 0.8326, 0.5622], ["Ga", 0.9995, 0.9992, 0.563], ["Ga", 0.1781, 0.3354, 0.563], ["Ga", 0.334, 0.6667, 0.5594], ["Ga", 0.3354, 0.1643, 0.5636], ["Ga", 0.5027, 0.5044, 0.5604], ["Ga", 0.6686, 0.8343, 0.5624], ["Ga", 0.513, 0.0043, 0.5647], ["Ga", 0.6602, 0.3289, 0.5657], ["Ga", 0.8342, 0.6681, 0.5597], ["Ga", 0.8348, 0.1765, 0.5611], ["N", 0.1654, 0.6651, 0.5496], ["N", 0.341, 0.9987, 0.5521], ["N", 0.1674, 0.1627, 0.5515], ["N", 0.3352, 0.5016, 0.5488], ["N", 0.5039, 0.8364, 0.5508], ["N", 0.4989, 0.3336, 0.5511], ["N", 0.6684, 0.6705, 0.5489], ["N", 0.8349, 0.0057, 0.5513], ["N", 0.6646, 0.1693, 0.5493], ["N", 0.8296, 0.4957, 0.5522], ["N", 0.0054, 0.8359, 0.5502], ["N", 0.011, 0.3382, 0.5513], ["Ga", 0.1657, 0.6662, 0.5107], ["Ga", 0.3351, 1.0, 0.5119], ["Ga", 0.1669, 0.1661, 0.5116], ["Ga", 0.3331, 0.4995, 0.5102], ["Ga", 0.5013, 0.8351, 0.5111], ["Ga", 0.5004, 0.3328, 0.5116], ["Ga", 0.6663, 0.6673, 0.5102], ["Ga", 0.8336, 0.0009, 0.5114], ["Ga", 0.6654, 0.1668, 0.5109], ["Ga", 0.8321, 0.4978, 0.5118], ["Ga", 0.0015, 0.8344, 0.5109], ["Ga", 0.0023, 0.3346, 0.5115], ["N", 0.0, 0.5, 0.4988], ["N", 0.1667, 0.8333, 0.4988], ["N", 0.0, 0.0, 0.4988], ["N", 0.1667, 0.3333, 0.4988], ["N", 0.3333, 0.6667, 0.4988], ["N", 0.3333, 0.1667, 0.4988], ["N", 0.5, 0.5, 0.4988], ["N", 0.6667, 0.8333, 0.4988], ["N", 0.5, 0.0, 0.4988], ["N", 0.6667, 0.3333, 0.4988], ["N", 0.8333, 0.6667, 0.4988], ["N", 0.8333, 0.1667, 0.4988], ["Ga", 0.0, 0.5, 0.4595], ["Ga", 0.1667, 0.8333, 0.4595], ["Ga", 0.0, 0.0, 0.4595], ["Ga", 0.1667, 0.3333, 0.4595], ["Ga", 0.3333, 0.6667, 0.4595], ["Ga", 0.3333, 0.1667, 0.4595], ["Ga", 0.5, 0.5, 0.4595], ["Ga", 0.6667, 0.8333, 0.4595], ["Ga", 0.5, 0.0, 0.4595], ["Ga", 0.6667, 0.3333, 0.4595], ["Ga", 0.8333, 0.6667, 0.4595], ["Ga", 0.8333, 0.1667, 0.4595], ["N", 0.1667, 0.6667, 0.4466], ["N", 0.3333, 1.0, 0.4466], ["N", 0.1667, 0.1667, 0.4466], ["N", 0.3333, 0.5, 0.4466], ["N", 0.5, 0.8333, 0.4466], ["N", 0.5, 0.3333, 0.4466], ["N", 0.6667, 0.6667, 0.4466], ["N", 0.8333, 1.0, 0.4466], ["N", 0.6667, 0.1667, 0.4466], ["N", 0.8333, 0.5, 0.4466], ["N", 0.0, 0.8333, 0.4466], ["N", 1.0, 0.3333, 0.4466], ["Ga", 0.1667, 0.6667, 0.4073], ["Ga", 0.3333, 1.0, 0.4073], ["Ga", 0.1667, 0.1667, 0.4073], ["Ga", 0.3333, 0.5, 0.4073], ["Ga", 0.5, 0.8333, 0.4073], ["Ga", 0.5, 0.3333, 0.4073], ["Ga", 0.6667, 0.6667, 0.4073], ["Ga", 0.8333, 1.0, 0.4073], ["Ga", 0.6667, 0.1667, 0.4073], ["Ga", 0.8333, 0.5, 0.4073], ["Ga", 0.0, 0.8333, 0.4073], ["Ga", 1.0, 0.3333, 0.4073], ["N", 0.0, 0.5, 0.3944], ["N", 0.1667, 0.8333, 0.3944], ["N", 0.0, 0.0, 0.3944], ["N", 0.1667, 0.3333, 0.3944], ["N", 0.3333, 0.6667, 0.3944], ["N", 0.3333, 0.1667, 0.3944], ["N", 0.5, 0.5, 0.3944], ["N", 0.6667, 0.8333, 0.3944], ["N", 0.5, 0.0, 0.3944], ["N", 0.6667, 0.3333, 0.3944], ["N", 0.8333, 0.6667, 0.3944], ["N", 0.8333, 0.1667, 0.3944], ["Ga", 0.0, 0.5, 0.3551], ["Ga", 0.1667, 0.8333, 0.3551], ["Ga", 0.0, 0.0, 0.3551], ["Ga", 0.1667, 0.3333, 0.3551], ["Ga", 0.3333, 0.6667, 0.3551], ["Ga", 0.3333, 0.1667, 0.3551], ["Ga", 0.5, 0.5, 0.3551], ["Ga", 0.6667, 0.8333, 0.3551], ["Ga", 0.5, 0.0, 0.3551], ["Ga", 0.6667, 0.3333, 0.3551], ["Ga", 0.8333, 0.6667, 0.3551], ["Ga", 0.8333, 0.1667, 0.3551], ["N", 0.1667, 0.6667, 0.3422], ["N", 0.3333, 1.0, 0.3422], ["N", 0.1667, 0.1667, 0.3422], ["N", 0.3333, 0.5, 0.3422], ["N", 0.5, 0.8333, 0.3422], ["N", 0.5, 0.3333, 0.3422], ["N", 0.6667, 0.6667, 0.3422], ["N", 0.8333, 1.0, 0.3422], ["N", 0.6667, 0.1667, 0.3422], ["N", 0.8333, 0.5, 0.3422], ["N", 0.0, 0.8333, 0.3422], ["N", 1.0, 0.3333, 0.3422], ["H", 0.3333, 1.0, 0.3217], ["H", 0.1667, 0.1667, 0.3217], ["H", 0.3333, 0.5, 0.3217], ["H", 0.5, 0.8333, 0.3217], ["H", 0.6667, 0.6667, 0.3217], ["H", 0.6667, 0.1667, 0.3217], ["H", 0.8333, 0.5, 0.3217], ["H", 0.0, 0.8333, 0.3217], ["H", 1.0, 0.3333, 0.3217], ["Ga", 0.9951, 0.4943, 0.9999], ["Ga", 0.1605, 0.8297, 0.9987], ["Ga", 0.9943, 0.9977, 0.9982], ["Ga", 0.1604, 0.331, 0.0001], ["Ga", 0.3238, 0.6687, 0.996], ["Ga", 0.3287, 0.1653, 0.0006], ["Ga", 0.4953, 0.5005, 0.002], ["Ga", 0.6668, 0.8364, 0.9992], ["Ga", 0.4975, 0.0061, 0.9999], ["Ga", 0.6629, 0.3346, 0.0024], ["Ga", 0.8267, 0.6636, 0.001], ["Ga", 0.8303, 0.1643, 0.0033], ["N", 0.1596, 0.6628, 0.0121], ["N", 0.3272, 0.9972, 0.0125], ["N", 0.163, 0.1655, 0.012], ["N", 0.3273, 0.5028, 0.0109], ["N", 0.4953, 0.8344, 0.0098], ["N", 0.4956, 0.3323, 0.0139], ["N", 0.6624, 0.6689, 0.0133], ["N", 0.8294, 0.9981, 0.0139], ["N", 0.6644, 0.1688, 0.0137], ["N", 0.8315, 0.4978, 0.013], ["N", 0.9955, 0.8298, 0.0122], ["N", 0.9976, 0.3326, 0.0144], ["Ga", 0.1661, 0.6663, 0.0515], ["Ga", 0.3321, 0.9992, 0.052], ["Ga", 0.1657, 0.1661, 0.0518], ["Ga", 0.3319, 0.501, 0.0515], ["Ga", 0.4993, 0.833, 0.051], ["Ga", 0.4992, 0.3329, 0.0529], ["Ga", 0.6667, 0.6678, 0.0525], ["Ga", 0.8333, 0.9991, 0.0526], ["Ga", 0.6664, 0.1667, 0.0529], ["Ga", 0.8341, 0.5, 0.0526], ["Ga", 0.0001, 0.8333, 0.0517], ["Ga", 0.0002, 0.3338, 0.0529], ["N", 0.0, 0.5, 0.0651], ["N", 0.1667, 0.8333, 0.0651], ["N", 0.0, 0.0, 0.0651], ["N", 0.1667, 0.3333, 0.0651], ["N", 0.3333, 0.6667, 0.0651], ["N", 0.3333, 0.1667, 0.0651], ["N", 0.5, 0.5, 0.0651], ["N", 0.6667, 0.8333, 0.0651], ["N", 0.5, 0.0, 0.0651], ["N", 0.6667, 0.3333, 0.0651], ["N", 0.8333, 0.6667, 0.0651], ["N", 0.8333, 0.1667, 0.0651], ["Ga", 0.0, 0.5, 0.1044], ["Ga", 0.1667, 0.8333, 0.1044], ["Ga", 0.0, 0.0, 0.1044], ["Ga", 0.1667, 0.3333, 0.1044], ["Ga", 0.3333, 0.6667, 0.1044], ["Ga", 0.3333, 0.1667, 0.1044], ["Ga", 0.5, 0.5, 0.1044], ["Ga", 0.6667, 0.8333, 0.1044], ["Ga", 0.5, 0.0, 0.1044], ["Ga", 0.6667, 0.3333, 0.1044], ["Ga", 0.8333, 0.6667, 0.1044], ["Ga", 0.8333, 0.1667, 0.1044], ["N", 0.1667, 0.6667, 0.1173], ["N", 0.3333, 1.0, 0.1173], ["N", 0.1667, 0.1667, 0.1173], ["N", 0.3333, 0.5, 0.1173], ["N", 0.5, 0.8333, 0.1173], ["N", 0.5, 0.3333, 0.1173], ["N", 0.6667, 0.6667, 0.1173], ["N", 0.8333, 1.0, 0.1173], ["N", 0.6667, 0.1667, 0.1173], ["N", 0.8333, 0.5, 0.1173], ["N", 0.0, 0.8333, 0.1173], ["N", 1.0, 0.3333, 0.1173], ["Ga", 0.1667, 0.6667, 0.1566], ["Ga", 0.3333, 1.0, 0.1566], ["Ga", 0.1667, 0.1667, 0.1566], ["Ga", 0.3333, 0.5, 0.1566], ["Ga", 0.5, 0.8333, 0.1566], ["Ga", 0.5, 0.3333, 0.1566], ["Ga", 0.6667, 0.6667, 0.1566], ["Ga", 0.8333, 1.0, 0.1566], ["Ga", 0.6667, 0.1667, 0.1566], ["Ga", 0.8333, 0.5, 0.1566], ["Ga", 0.0, 0.8333, 0.1566], ["Ga", 1.0, 0.3333, 0.1566], ["N", 0.0, 0.5, 0.1694], ["N", 0.1667, 0.8333, 0.1694], ["N", 0.0, 0.0, 0.1694], ["N", 0.1667, 0.3333, 0.1694], ["N", 0.3333, 0.6667, 0.1694], ["N", 0.3333, 0.1667, 0.1694], ["N", 0.5, 0.5, 0.1694], ["N", 0.6667, 0.8333, 0.1694], ["N", 0.5, 0.0, 0.1694], ["N", 0.6667, 0.3333, 0.1694], ["N", 0.8333, 0.6667, 0.1694], ["N", 0.8333, 0.1667, 0.1694], ["Ga", 0.0, 0.5, 0.2088], ["Ga", 0.1667, 0.8333, 0.2088], ["Ga", 0.0, 0.0, 0.2088], ["Ga", 0.1667, 0.3333, 0.2088], ["Ga", 0.3333, 0.6667, 0.2088], ["Ga", 0.3333, 0.1667, 0.2088], ["Ga", 0.5, 0.5, 0.2088], ["Ga", 0.6667, 0.8333, 0.2088], ["Ga", 0.5, 0.0, 0.2088], ["Ga", 0.6667, 0.3333, 0.2088], ["Ga", 0.8333, 0.6667, 0.2088], ["Ga", 0.8333, 0.1667, 0.2088], ["N", 0.1667, 0.6667, 0.2216], ["N", 0.3333, 1.0, 0.2216], ["N", 0.1667, 0.1667, 0.2216], ["N", 0.3333, 0.5, 0.2216], ["N", 0.5, 0.8333, 0.2216], ["N", 0.5, 0.3333, 0.2216], ["N", 0.6667, 0.6667, 0.2216], ["N", 0.8333, 1.0, 0.2216], ["N", 0.6667, 0.1667, 0.2216], ["N", 0.8333, 0.5, 0.2216], ["N", 0.0, 0.8333, 0.2216], ["N", 1.0, 0.3333, 0.2216], ["H", 0.3333, 1.0, 0.2421], ["H", 0.1667, 0.1667, 0.2421], ["H", 0.3333, 0.5, 0.2421], ["H", 0.5, 0.8333, 0.2421], ["H", 0.6667, 0.6667, 0.2421], ["H", 0.6667, 0.1667, 0.2421], ["H", 0.8333, 0.5, 0.2421], ["H", 0.0, 0.8333, 0.2421], ["H", 1.0, 0.3333, 0.2421], ["Dy", 0.2612, 0.076, 0.7955], ["O", 0.507, 0.9799, 0.6755], ["P", 0.8366, 0.9111, 0.9475], ["O", 0.4697, 0.8165, 0.8752], ["P", 0.9358, 0.8625, 0.7825], ["O", 0.5265, 0.0821, 0.9649], ["O", 0.2361, 0.04, 0.8933], ["O", 0.3427, 0.6787, 0.5962], ["N", 0.6358, 0.5238, 0.921], ["O", 0.739, 0.5298, 0.6391], ["O", 0.853, 0.1055, 0.7131], ["P", 0.9456, 0.8088, 0.8385], ["O", 0.553, 0.0584, 0.7335], ["P", 0.6213, 0.9152, 0.6203], ["N", 0.6842, 0.2894, 0.8282], ["O", 0.7902, 0.7788, 0.7261], ["O", 0.8029, 0.8883, 0.7835], ["O", 0.9508, 0.164, 0.7665], ["P", 0.6761, 0.268, 0.8602], ["O", 0.961, 0.2813, 0.9232], ["O", 0.1165, 0.3215, 0.9631], ["P", 0.3812, 0.8854, 0.8199], ["O", 0.3212, 0.8887, 0.852], ["N", 0.3636, 0.7334, 0.8256], ["P", 0.016, 0.6838, 0.6959], ["N", 0.0904, 0.1519, 0.9086], ["Dy", 0.7234, 0.037, 0.7569], ["O", 0.3573, 0.1757, 0.963], ["O", 0.2846, 0.8909, 0.7991], ["O", 0.7319, 0.419, 0.7736], ["N", 0.6121, 0.0336, 0.6028], ["O", 0.8507, 0.6626, 0.8919], ["O", 0.9882, 0.5393, 0.6881], ["N", 0.3114, 0.2949, 0.8764], ["O", 0.8292, 0.0125, 0.9238], ["O", 0.8861, 0.6904, 0.6786], ["N", 0.4431, 0.1277, 0.6466], ["O", 0.245, 0.3368, 0.5981], ["O", 0.4265, 0.3415, 0.6307], ["Dy", 0.0008, 0.6016, 0.8831], ["O", 0.7691, 0.2283, 0.641], ["N", 0.9938, 0.7269, 0.7246], ["O", 0.1115, 0.1886, 0.7288], ["O", 0.0426, 0.7682, 0.8524], ["P", 0.7368, 0.6707, 0.9067], ["O", 0.5969, 0.6356, 0.7905], ["N", 0.3922, 0.1016, 0.7002], ["O", 0.6605, 0.7239, 0.8895], ["O", 0.4985, 0.5262, 0.5969], ["P", 0.636, 0.5016, 0.9516], ["O", 0.8831, 0.1316, 0.8807], ["O", 0.774, 0.5966, 0.9659], ["O", 0.6928, 0.8528, 0.9617], ["P", 0.3391, 0.6559, 0.6265], ["O", 0.9607, 0.9659, 0.6007], ["N", 0.5332, 0.014, 0.8194], ["N", 0.4728, 0.8065, 0.6366], ["O", 0.7393, 0.5309, 0.7303], ["P", 0.6398, 0.7859, 0.7956], ["O", 0.0447, 0.2713, 0.6857], ["O", 0.1105, 0.6512, 0.9229], ["O", 0.1745, 0.8111, 0.5998], ["O", 0.4945, 0.1813, 0.9217], ["P", 0.0985, 0.6801, 0.6169], ["P", 0.852, 0.6612, 0.6491], ["Dy", 0.8616, 0.3064, 0.6911], ["Dy", 0.7113, 0.908, 0.8647], ["O", 0.5235, 0.2568, 0.8695], ["O", 0.2073, 0.2327, 0.776], ["O", 0.8046, 0.3423, 0.7311], ["P", 0.4968, 0.1279, 0.6762], ["O", 0.6425, 0.2418, 0.6824], ["N", 0.0199, 0.8973, 0.8099], ["P", 0.8444, 0.6947, 0.7389], ["O", 0.2086, 0.6302, 0.8695], ["O", 0.7995, 0.3932, 0.8728], ["O", 0.5501, 0.7756, 0.6865], ["O", 0.83, 0.2696, 0.5925], ["O", 0.3412, 0.8663, 0.9251], ["O", 0.6558, 0.8295, 0.8246], ["O", 0.2901, 0.6771, 0.9593], ["N", 0.9764, 0.9821, 0.9619], ["P", 0.5498, 0.8738, 0.6675], ["P", 0.8322, 0.8306, 0.61], ["O", 0.8467, 0.1806, 0.966], ["N", 0.6082, 0.2722, 0.6043], ["P", 0.6018, 0.1643, 0.8061], ["Dy", 0.1474, 0.9687, 0.7174], ["P", 0.3391, 0.7455, 0.857], ["O", 0.5068, 0.4921, 0.965], ["O", 0.0198, 0.5477, 0.6005], ["P", 0.4619, 0.1229, 0.7309], ["O", 0.4926, 0.4184, 0.8378], ["N", 0.341, 0.5232, 0.6359], ["P", 0.9454, 0.1441, 0.9078], ["O", 0.6947, 0.9641, 0.6487], ["O", 0.2038, 0.6632, 0.6361], ["P", 0.7103, 0.2081, 0.6138], ["O", 0.972, 0.4414, 0.9622], ["O", 0.4955, 0.1965, 0.7922], ["N", 0.8755, 0.7089, 0.7704], ["N", 0.042, 0.9828, 0.7605], ["P", 0.002, 0.1442, 0.7037], ["O", 0.1653, 0.8165, 0.9619], ["O", 0.0204, 0.0295, 0.691], ["O", 0.3231, 0.159, 0.8362], ["P", 0.2255, 0.7505, 0.942], ["P", 0.977, 0.3092, 0.955], ["P", 0.4895, 0.1836, 0.9515], ["O", 0.6409, 0.1244, 0.8713], ["P", 0.4556, 0.2164, 0.6217], ["P", 0.3743, 0.4333, 0.6155], ["O", 0.8219, 0.7051, 0.5955], ["P", 0.4122, 0.286, 0.8536], ["O", 0.9063, 0.902, 0.8547], ["O", 0.841, 0.7991, 0.6403], ["O", 0.0023, 0.703, 0.6359], ["P", 0.7146, 0.3919, 0.7446], ["O", 0.8146, 0.6729, 0.8296], ["O", 0.5553, 0.2886, 0.7358], ["Dy", 0.6666, 0.4965, 0.8087], ["O", 0.5709, 0.843, 0.777], ["O", 0.8239, 0.7912, 0.9286], ["O", 0.3284, 0.0658, 0.7475], ["O", 0.3416, 0.1379, 0.6003], ["Dy", 0.4262, 0.0082, 0.8915], ["O", 0.6216, 0.3421, 0.9604], ["O", 0.1493, 0.8069, 0.6855], ["N", 0.691, 0.841, 0.6028], ["P", 0.0733, 0.1452, 0.7611], ["O", 0.7066, 0.1705, 0.7851], ["P", 0.2139, 0.1623, 0.8929]]}, "structure_after_r2scan": {"lattice_angstrom": [[9.567, 5.524, 0.0], [-9.567, 5.524, 0.0], [0.0, 0.0, 49.761]], "sites_fractional": [["Ga", 0.9992, 0.499, 0.5643], ["Ga", 0.1701, 0.8318, 0.563], ["Ga", 0.9989, 0.9981, 0.5636], ["Ga", 0.177, 0.3339, 0.5635], ["Ga", 0.3335, 0.6657, 0.56], ["Ga", 0.3348, 0.163, 0.5643], ["Ga", 0.5022, 0.5035, 0.561], ["Ga", 0.668, 0.8339, 0.5631], ["Ga", 0.5118, 0.0023, 0.5657], ["Ga", 0.6592, 0.3274, 0.5665], ["Ga", 0.8333, 0.667, 0.5604], ["Ga", 0.8342, 0.1754, 0.5618], ["N", 0.1649, 0.6643, 0.5501], ["N", 0.3401, 0.9975, 0.5524], ["N", 0.167, 0.1616, 0.5518], ["N", 0.3345, 0.5006, 0.5492], ["N", 0.5037, 0.8354, 0.5511], ["N", 0.4985, 0.3326, 0.5514], ["N", 0.6677, 0.6701, 0.5493], ["N", 0.8344, 0.0049, 0.5516], ["N", 0.6638, 0.1678, 0.5497], ["N", 0.829, 0.4948, 0.5526], ["N", 0.0046, 0.8348, 0.5506], ["N", 0.0102, 0.3378, 0.5518], ["Ga", 0.1657, 0.6663, 0.511], ["Ga", 0.3351, 0.9998, 0.5122], ["Ga", 0.1668, 0.1658, 0.5118], ["Ga", 0.333, 0.4996, 0.5105], ["Ga", 0.5014, 0.8352, 0.5113], ["Ga", 0.5003, 0.3327, 0.5118], ["Ga", 0.6663, 0.6674, 0.5105], ["Ga", 0.8336, 0.0008, 0.5116], ["Ga", 0.6651, 0.1667, 0.5112], ["Ga", 0.832, 0.4977, 0.512], ["Ga", 0.0014, 0.8343, 0.5111], ["Ga", 0.0022, 0.3347, 0.5117], ["N", 0.0, 0.5, 0.4988], ["N", 0.1667, 0.8333, 0.4988], ["N", 0.0, 0.0, 0.4988], ["N", 0.1667, 0.3333, 0.4988], ["N", 0.3333, 0.6667, 0.4988], ["N", 0.3333, 0.1667, 0.4988], ["N", 0.5, 0.5, 0.4988], ["N", 0.6667, 0.8333, 0.4988], ["N", 0.5, 0.0, 0.4988], ["N", 0.6667, 0.3333, 0.4988], ["N", 0.8333, 0.6667, 0.4988], ["N", 0.8333, 0.1667, 0.4988], ["Ga", 0.0, 0.5, 0.4595], ["Ga", 0.1667, 0.8333, 0.4595], ["Ga", 0.0, 0.0, 0.4595], ["Ga", 0.1667, 0.3333, 0.4595], ["Ga", 0.3333, 0.6667, 0.4595], ["Ga", 0.3333, 0.1667, 0.4595], ["Ga", 0.5, 0.5, 0.4595], ["Ga", 0.6667, 0.8333, 0.4595], ["Ga", 0.5, 0.0, 0.4595], ["Ga", 0.6667, 0.3333, 0.4595], ["Ga", 0.8333, 0.6667, 0.4595], ["Ga", 0.8333, 0.1667, 0.4595], ["N", 0.1667, 0.6667, 0.4466], ["N", 0.3333, 1.0, 0.4466], ["N", 0.1667, 0.1667, 0.4466], ["N", 0.3333, 0.5, 0.4466], ["N", 0.5, 0.8333, 0.4466], ["N", 0.5, 0.3333, 0.4466], ["N", 0.6667, 0.6667, 0.4466], ["N", 0.8333, 1.0, 0.4466], ["N", 0.6667, 0.1667, 0.4466], ["N", 0.8333, 0.5, 0.4466], ["N", 0.0, 0.8333, 0.4466], ["N", 1.0, 0.3333, 0.4466], ["Ga", 0.1667, 0.6667, 0.4073], ["Ga", 0.3333, 1.0, 0.4073], ["Ga", 0.1667, 0.1667, 0.4073], ["Ga", 0.3333, 0.5, 0.4073], ["Ga", 0.5, 0.8333, 0.4073], ["Ga", 0.5, 0.3333, 0.4073], ["Ga", 0.6667, 0.6667, 0.4073], ["Ga", 0.8333, 1.0, 0.4073], ["Ga", 0.6667, 0.1667, 0.4073], ["Ga", 0.8333, 0.5, 0.4073], ["Ga", 0.0, 0.8333, 0.4073], ["Ga", 1.0, 0.3333, 0.4073], ["N", 0.0, 0.5, 0.3944], ["N", 0.1667, 0.8333, 0.3944], ["N", 0.0, 0.0, 0.3944], ["N", 0.1667, 0.3333, 0.3944], ["N", 0.3333, 0.6667, 0.3944], ["N", 0.3333, 0.1667, 0.3944], ["N", 0.5, 0.5, 0.3944], ["N", 0.6667, 0.8333, 0.3944], ["N", 0.5, 0.0, 0.3944], ["N", 0.6667, 0.3333, 0.3944], ["N", 0.8333, 0.6667, 0.3944], ["N", 0.8333, 0.1667, 0.3944], ["Ga", 0.0, 0.5, 0.3551], ["Ga", 0.1667, 0.8333, 0.3551], ["Ga", 0.0, 0.0, 0.3551], ["Ga", 0.1667, 0.3333, 0.3551], ["Ga", 0.3333, 0.6667, 0.3551], ["Ga", 0.3333, 0.1667, 0.3551], ["Ga", 0.5, 0.5, 0.3551], ["Ga", 0.6667, 0.8333, 0.3551], ["Ga", 0.5, 0.0, 0.3551], ["Ga", 0.6667, 0.3333, 0.3551], ["Ga", 0.8333, 0.6667, 0.3551], ["Ga", 0.8333, 0.1667, 0.3551], ["N", 0.1667, 0.6667, 0.3422], ["N", 0.3333, 1.0, 0.3422], ["N", 0.1667, 0.1667, 0.3422], ["N", 0.3333, 0.5, 0.3422], ["N", 0.5, 0.8333, 0.3422], ["N", 0.5, 0.3333, 0.3422], ["N", 0.6667, 0.6667, 0.3422], ["N", 0.8333, 1.0, 0.3422], ["N", 0.6667, 0.1667, 0.3422], ["N", 0.8333, 0.5, 0.3422], ["N", 0.0, 0.8333, 0.3422], ["N", 1.0, 0.3333, 0.3422], ["H", 0.3333, 1.0, 0.3217], ["H", 0.1667, 0.1667, 0.3217], ["H", 0.3333, 0.5, 0.3217], ["H", 0.5, 0.8333, 0.3217], ["H", 0.6667, 0.6667, 0.3217], ["H", 0.6667, 0.1667, 0.3217], ["H", 0.8333, 0.5, 0.3217], ["H", 0.0, 0.8333, 0.3217], ["H", 1.0, 0.3333, 0.3217], ["Ga", 0.9971, 0.4943, 0.9997], ["Ga", 0.1623, 0.8298, 0.9987], ["Ga", 0.9965, 0.9985, 0.9989], ["Ga", 0.1625, 0.3316, 0.0004], ["Ga", 0.3255, 0.6692, 0.9961], ["Ga", 0.331, 0.1657, 0.0006], ["Ga", 0.4974, 0.5011, 0.0024], ["Ga", 0.6703, 0.8378, 0.999], ["Ga", 0.4996, 0.0066, 0.0003], ["Ga", 0.6649, 0.3356, 0.0018], ["Ga", 0.8291, 0.6645, 0.0014], ["Ga", 0.8325, 0.1656, 0.0032], ["N", 0.1613, 0.6628, 0.0124], ["N", 0.329, 0.9975, 0.0128], ["N", 0.1661, 0.1667, 0.0124], ["N", 0.3294, 0.5037, 0.0112], ["N", 0.498, 0.8351, 0.01], ["N", 0.4978, 0.3327, 0.0141], ["N", 0.6644, 0.6701, 0.0136], ["N", 0.8311, 0.9996, 0.0143], ["N", 0.6669, 0.1705, 0.0139], ["N", 0.8335, 0.4979, 0.0132], ["N", 0.9979, 0.83, 0.0126], ["N", 0.9998, 0.3333, 0.0148], ["Ga", 0.166, 0.6662, 0.0514], ["Ga", 0.3322, 0.9992, 0.0519], ["Ga", 0.1662, 0.1664, 0.0518], ["Ga", 0.3319, 0.5011, 0.0514], ["Ga", 0.4997, 0.833, 0.0508], ["Ga", 0.4995, 0.3328, 0.0528], ["Ga", 0.667, 0.6681, 0.0524], ["Ga", 0.8332, 0.9992, 0.0525], ["Ga", 0.6668, 0.1672, 0.0528], ["Ga", 0.8342, 0.4997, 0.0524], ["Ga", 0.0004, 0.8332, 0.0517], ["Ga", 0.0004, 0.334, 0.0529], ["N", 0.0, 0.5, 0.0651], ["N", 0.1667, 0.8333, 0.0651], ["N", 0.0, 0.0, 0.0651], ["N", 0.1667, 0.3333, 0.0651], ["N", 0.3333, 0.6667, 0.0651], ["N", 0.3333, 0.1667, 0.0651], ["N", 0.5, 0.5, 0.0651], ["N", 0.6667, 0.8333, 0.0651], ["N", 0.5, 0.0, 0.0651], ["N", 0.6667, 0.3333, 0.0651], ["N", 0.8333, 0.6667, 0.0651], ["N", 0.8333, 0.1667, 0.0651], ["Ga", 0.0, 0.5, 0.1044], ["Ga", 0.1667, 0.8333, 0.1044], ["Ga", 0.0, 0.0, 0.1044], ["Ga", 0.1667, 0.3333, 0.1044], ["Ga", 0.3333, 0.6667, 0.1044], ["Ga", 0.3333, 0.1667, 0.1044], ["Ga", 0.5, 0.5, 0.1044], ["Ga", 0.6667, 0.8333, 0.1044], ["Ga", 0.5, 0.0, 0.1044], ["Ga", 0.6667, 0.3333, 0.1044], ["Ga", 0.8333, 0.6667, 0.1044], ["Ga", 0.8333, 0.1667, 0.1044], ["N", 0.1667, 0.6667, 0.1173], ["N", 0.3333, 1.0, 0.1173], ["N", 0.1667, 0.1667, 0.1173], ["N", 0.3333, 0.5, 0.1173], ["N", 0.5, 0.8333, 0.1173], ["N", 0.5, 0.3333, 0.1173], ["N", 0.6667, 0.6667, 0.1173], ["N", 0.8333, 1.0, 0.1173], ["N", 0.6667, 0.1667, 0.1173], ["N", 0.8333, 0.5, 0.1173], ["N", 0.0, 0.8333, 0.1173], ["N", 1.0, 0.3333, 0.1173], ["Ga", 0.1667, 0.6667, 0.1566], ["Ga", 0.3333, 1.0, 0.1566], ["Ga", 0.1667, 0.1667, 0.1566], ["Ga", 0.3333, 0.5, 0.1566], ["Ga", 0.5, 0.8333, 0.1566], ["Ga", 0.5, 0.3333, 0.1566], ["Ga", 0.6667, 0.6667, 0.1566], ["Ga", 0.8333, 1.0, 0.1566], ["Ga", 0.6667, 0.1667, 0.1566], ["Ga", 0.8333, 0.5, 0.1566], ["Ga", 0.0, 0.8333, 0.1566], ["Ga", 1.0, 0.3333, 0.1566], ["N", 0.0, 0.5, 0.1694], ["N", 0.1667, 0.8333, 0.1694], ["N", 0.0, 0.0, 0.1694], ["N", 0.1667, 0.3333, 0.1694], ["N", 0.3333, 0.6667, 0.1694], ["N", 0.3333, 0.1667, 0.1694], ["N", 0.5, 0.5, 0.1694], ["N", 0.6667, 0.8333, 0.1694], ["N", 0.5, 0.0, 0.1694], ["N", 0.6667, 0.3333, 0.1694], ["N", 0.8333, 0.6667, 0.1694], ["N", 0.8333, 0.1667, 0.1694], ["Ga", 0.0, 0.5, 0.2088], ["Ga", 0.1667, 0.8333, 0.2088], ["Ga", 0.0, 0.0, 0.2088], ["Ga", 0.1667, 0.3333, 0.2088], ["Ga", 0.3333, 0.6667, 0.2088], ["Ga", 0.3333, 0.1667, 0.2088], ["Ga", 0.5, 0.5, 0.2088], ["Ga", 0.6667, 0.8333, 0.2088], ["Ga", 0.5, 0.0, 0.2088], ["Ga", 0.6667, 0.3333, 0.2088], ["Ga", 0.8333, 0.6667, 0.2088], ["Ga", 0.8333, 0.1667, 0.2088], ["N", 0.1667, 0.6667, 0.2216], ["N", 0.3333, 1.0, 0.2216], ["N", 0.1667, 0.1667, 0.2216], ["N", 0.3333, 0.5, 0.2216], ["N", 0.5, 0.8333, 0.2216], ["N", 0.5, 0.3333, 0.2216], ["N", 0.6667, 0.6667, 0.2216], ["N", 0.8333, 1.0, 0.2216], ["N", 0.6667, 0.1667, 0.2216], ["N", 0.8333, 0.5, 0.2216], ["N", 0.0, 0.8333, 0.2216], ["N", 1.0, 0.3333, 0.2216], ["H", 0.3333, 1.0, 0.2421], ["H", 0.1667, 0.1667, 0.2421], ["H", 0.3333, 0.5, 0.2421], ["H", 0.5, 0.8333, 0.2421], ["H", 0.6667, 0.6667, 0.2421], ["H", 0.6667, 0.1667, 0.2421], ["H", 0.8333, 0.5, 0.2421], ["H", 0.0, 0.8333, 0.2421], ["H", 1.0, 0.3333, 0.2421], ["Dy", 0.2606, 0.0722, 0.7952], ["O", 0.5009, 0.9759, 0.6758], ["P", 0.8447, 0.9124, 0.9474], ["O", 0.4746, 0.817, 0.8767], ["P", 0.9346, 0.8577, 0.7834], ["O", 0.5315, 0.0847, 0.9659], ["O", 0.2411, 0.0349, 0.8951], ["O", 0.3488, 0.687, 0.5968], ["N", 0.6379, 0.5282, 0.9216], ["O", 0.7384, 0.5275, 0.6412], ["O", 0.8502, 0.1031, 0.7134], ["P", 0.947, 0.8042, 0.8393], ["O", 0.5479, 0.0524, 0.735], ["P", 0.6197, 0.9129, 0.6215], ["N", 0.6921, 0.2832, 0.8287], ["O", 0.7823, 0.7754, 0.7288], ["O", 0.8033, 0.8855, 0.7851], ["O", 0.9459, 0.1559, 0.767], ["P", 0.6822, 0.2628, 0.8605], ["O", 0.9674, 0.281, 0.9234], ["O", 0.1196, 0.3222, 0.9639], ["P", 0.3789, 0.8813, 0.8214], ["O", 0.3199, 0.8812, 0.8533], ["N", 0.3687, 0.7314, 0.8271], ["P", 0.0133, 0.6846, 0.6972], ["N", 0.104, 0.1568, 0.9109], ["Dy", 0.72, 0.027, 0.7561], ["O", 0.3613, 0.1745, 0.9635], ["O", 0.2813, 0.8847, 0.8009], ["O", 0.7318, 0.4089, 0.7743], ["N", 0.607, 0.0304, 0.6044], ["O", 0.855, 0.6597, 0.8931], ["O", 0.984, 0.5398, 0.6895], ["N", 0.3202, 0.2898, 0.8773], ["O", 0.839, 0.0146, 0.9242], ["O", 0.8853, 0.6945, 0.6796], ["N", 0.4418, 0.1314, 0.6477], ["O", 0.2412, 0.3337, 0.5987], ["O", 0.4233, 0.3404, 0.6313], ["Dy", 0.0024, 0.5985, 0.8824], ["O", 0.7662, 0.2274, 0.6418], ["N", 0.989, 0.7254, 0.7261], ["O", 0.106, 0.1789, 0.7292], ["O", 0.046, 0.7661, 0.8536], ["P", 0.7434, 0.6739, 0.907], ["O", 0.5953, 0.6323, 0.7927], ["N", 0.3892, 0.0985, 0.7013], ["O", 0.6702, 0.7337, 0.891], ["O", 0.4962, 0.5246, 0.5975], ["P", 0.6382, 0.5038, 0.9518], ["O", 0.8977, 0.1321, 0.8807], ["O", 0.7745, 0.5956, 0.9669], ["O", 0.7006, 0.8549, 0.962], ["P", 0.3383, 0.6548, 0.6267], ["O", 0.9603, 0.9628, 0.6013], ["N", 0.5304, 0.012, 0.8227], ["N", 0.4732, 0.801, 0.6381], ["O", 0.7341, 0.527, 0.7318], ["P", 0.6407, 0.7841, 0.7966], ["O", 0.0442, 0.2713, 0.6868], ["O", 0.1137, 0.6534, 0.923], ["O", 0.1713, 0.8103, 0.6007], ["O", 0.5018, 0.1815, 0.9222], ["P", 0.0966, 0.6788, 0.6176], ["P", 0.8516, 0.6608, 0.6502], ["Dy", 0.8621, 0.3082, 0.6915], ["Dy", 0.7194, 0.9132, 0.8648], ["O", 0.5245, 0.2426, 0.8692], ["O", 0.2031, 0.2285, 0.7766], ["O", 0.8027, 0.3386, 0.7313], ["P", 0.4942, 0.1252, 0.6773], ["O", 0.6403, 0.2352, 0.6841], ["N", 0.019, 0.8923, 0.811], ["P", 0.8393, 0.691, 0.7405], ["O", 0.2154, 0.6268, 0.8713], ["O", 0.801, 0.3893, 0.8739], ["O", 0.552, 0.7804, 0.6889], ["O", 0.8284, 0.2647, 0.5935], ["O", 0.349, 0.8694, 0.9263], ["O", 0.6559, 0.8289, 0.8256], ["O", 0.2899, 0.6759, 0.9599], ["N", 0.9816, 0.9829, 0.963], ["P", 0.5486, 0.8724, 0.6689], ["P", 0.8311, 0.8281, 0.6104], ["O", 0.8513, 0.1818, 0.9664], ["N", 0.6079, 0.2722, 0.6053], ["P", 0.6038, 0.1583, 0.8068], ["Dy", 0.1432, 0.9678, 0.7182], ["P", 0.3439, 0.7436, 0.8588], ["O", 0.5093, 0.4924, 0.9658], ["O", 0.0177, 0.5458, 0.6014], ["P", 0.4588, 0.1186, 0.7317], ["O", 0.5013, 0.4121, 0.8386], ["N", 0.3361, 0.5199, 0.6361], ["P", 0.9578, 0.1449, 0.9078], ["O", 0.6934, 0.9628, 0.6498], ["O", 0.2033, 0.6621, 0.6366], ["P", 0.7078, 0.2055, 0.6145], ["O", 0.9751, 0.441, 0.9626], ["O", 0.4962, 0.1901, 0.7936], ["N", 0.8698, 0.7017, 0.7722], ["N", 0.0414, 0.9778, 0.7617], ["P", 0.9984, 0.1409, 0.7037], ["O", 0.1685, 0.8166, 0.9623], ["O", 0.016, 0.0259, 0.6911], ["O", 0.3213, 0.1526, 0.8363], ["P", 0.2292, 0.7519, 0.9419], ["P", 0.9811, 0.3095, 0.9548], ["P", 0.4936, 0.1836, 0.9517], ["O", 0.6525, 0.1227, 0.8731], ["P", 0.4546, 0.2163, 0.6224], ["P", 0.371, 0.431, 0.6158], ["O", 0.8189, 0.7009, 0.5962], ["P", 0.4153, 0.2779, 0.8536], ["O", 0.9074, 0.8956, 0.8561], ["O", 0.8402, 0.7978, 0.6407], ["O", 0.0027, 0.7002, 0.6375], ["P", 0.7127, 0.3875, 0.745], ["O", 0.8161, 0.6648, 0.8316], ["O", 0.5523, 0.2835, 0.7372], ["Dy", 0.6719, 0.4961, 0.8086], ["O", 0.5703, 0.8398, 0.7781], ["O", 0.8327, 0.7897, 0.9298], ["O", 0.3259, 0.062, 0.7487], ["O", 0.3414, 0.1371, 0.601], ["Dy", 0.4335, 0.0087, 0.8915], ["O", 0.6231, 0.3426, 0.9612], ["O", 0.1483, 0.8072, 0.6874], ["N", 0.6914, 0.8421, 0.6037], ["P", 0.0699, 0.14, 0.7615], ["O", 0.7022, 0.1534, 0.7859], ["P", 0.2199, 0.1579, 0.8935]]}, "definitions": "The barrier for holes is the channel's valence edge less the insulator's, and that for electrons is the insulator's conduction edge less the channel's. By our own rule, the glass's valence edge passes over one filled level for every 20 anions, which in oxides usually puts it 0.2 to 0.7 eV under the highest, and with nitrogen can put it further. Its conduction edge passes over up to as many empty levels that are spread over fewer than ten atoms.", "run_times": ["r²SCAN and HSE06 on the channel's crystal in our DFT code (4 atoms): 11 s on 16 vCPUs (Intel Xeon).", "melt, quench and vibrations of the glass with PET-MAD, 6 runs (108 atoms): 1,789 to 2,422 s each on 4 vCPUs (AMD EPYC).", "r²SCAN relaxation of the glass in our DFT code, 5 runs (108 atoms): 237 to 2,821 s each on 16 vCPUs (AMD EPYC, Intel Xeon).", "levels of the glass in our DFT code, once with HSE06 and twice with dielectric-dependent PBE0, 5 runs (108 atoms): 216 to 279 s each on 16 vCPUs (AMD EPYC).", "r²SCAN relaxation of the glass in our DFT code, with no result: 539 s on 16 vCPUs (AMD EPYC).", "melt and quench of the insulator on the channel with PET-MAD, 10 runs (300 atoms): 807 to 5,906 s each on 16 vCPUs (AMD EPYC, Intel Xeon).", "r²SCAN relaxation of the stack in our DFT code, 10 runs (390 atoms): 455 to 2,543 s each on 16 vCPUs (AMD EPYC, Intel Xeon)."]}